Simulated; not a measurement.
{"material": "amorphous Ti₀.₉Mg₀.₁O₁.₉ on 4H-SiC", "family": "amorphous insulators on GaN and silicon carbide", "design": {"channel": "4H-SiC", "host": "Ti", "guest": "Mg", "share": 0.1, "nitrogen": 0}, "what": "one periodic stack of amorphous Ti₀.₉Mg₀.₁O₁.₉ and 4H-SiC(0001), with two interfaces", "formula": "Mg3Ti31C120H24O77Si120", "method": "Quenched from the melt with the learned potential PET-MAD, and partly relaxed in r²SCAN with the channel's inner planes held. The barriers use this stack's line-up, HSE06 edges for the channel, and dielectric-dependent PBE0 edges for the vibrating glass. The channel is two mirrored halves, whose backs are capped with hydrogen and face each other across a gap.", "check_against_measurements": {"summary": "Barriers for holes were compared with 18 photoemission values from three groups, mostly of simple oxides on GaN. A change of insulator within one group's values was 0.63 eV off, against 1.03 eV for predicting no change, but among the metal oxides alone it was hardly better than predicting no change. Barriers for electrons failed the same check (1.6 eV off, no better than no change), and oxynitrides, the interface's own dipole and the other properties are unchecked.", "properties": {"barrier for holes": {"bar": "missed, with an error in a change of 0.63 eV, where 0.5 was allowed and predicting no change gives 1.03", "least_change_taken_as_resolved": "0.65 eV"}}, "failed": {"barrier for electrons": "an error in a change of 1.63 eV, against a bar of 0.50 and 1.60 for predicting no change"}}, "known_limit": "Against 12 measured cases on GaN and SiC, ten of this method's conduction edges were within about 0.8 eV, as often high as low. MgO's was about 3 eV too low, and that of an oxide of Al and Ti 1.5 eV too high. So a change in the barrier for electrons between insulators was no better than predicting none.", "caveats": ["By our own rule, a cell is partly crystallised if its cations' strongest Bragg peak is over half a perfect crystal's. Glassy ones have 0.15 to 0.4 of it, and some lie between.", "The hybrid's gaps of these glasses can miss those of real films by about 2 eV either way. Silica's is 9.9 eV against a measured 8.9 (Afanas'ev and Stesmans, 2000), and MgO's barriers on GaN are 2.3 eV for holes and 0.1 for electrons, against a measured 1.2 and 2.8 (Supardan and colleagues, 2019)."], "quench_ps": 13.8, "partly_crystallised": false, "strongest_bragg_peak_of_the_cations": 0.274, "barriers_ev": {"electrons": -0.439, "holes": 1.95}, "r2scan_gap_at_one_k_point_ev": 1.378, "largest_force_left_ev_angstrom": 0.103, "structure_from_learned_potential": {"lattice_angstrom": [[9.228, 5.328, 0.0], [-9.228, 5.328, 0.0], [0.0, 0.0, 44.11]], "sites_fractional": [["Si", 0.9901, 0.4977, 0.6233], ["Si", 0.1659, 0.8411, 0.6225], ["Si", 0.9969, 0.0031, 0.6201], ["Si", 0.1573, 0.332, 0.6203], ["Si", 0.3351, 0.6722, 0.6236], ["Si", 0.3307, 0.1712, 0.6201], ["Si", 0.4976, 0.5002, 0.6206], ["Si", 0.6653, 0.8358, 0.6209], ["Si", 0.4954, 0.0027, 0.6205], ["Si", 0.6619, 0.3337, 0.6195], ["Si", 0.828, 0.6721, 0.6231], ["Si", 0.829, 0.1692, 0.619], ["C", 0.1639, 0.6689, 0.6102], ["C", 0.3299, 0.0034, 0.6063], ["C", 0.1638, 0.1683, 0.6061], ["C", 0.3296, 0.5019, 0.6086], ["C", 0.4984, 0.8361, 0.6073], ["C", 0.4968, 0.3348, 0.6058], ["C", 0.6629, 0.668, 0.6069], ["C", 0.831, 0.0021, 0.6062], ["C", 0.6623, 0.1675, 0.606], ["C", 0.8288, 0.5047, 0.6077], ["C", 0.9971, 0.8349, 0.6078], ["C", 0.9951, 0.3369, 0.6057], ["Si", 0.1662, 0.6669, 0.5656], ["Si", 0.3325, 0.0004, 0.564], ["Si", 0.1661, 0.1667, 0.5638], ["Si", 0.3327, 0.5008, 0.5648], ["Si", 0.4995, 0.8335, 0.5644], ["Si", 0.4995, 0.3335, 0.5636], ["Si", 0.6663, 0.6666, 0.5643], ["Si", 0.833, 0.0002, 0.5638], ["Si", 0.6658, 0.1667, 0.5637], ["Si", 0.8329, 0.5013, 0.5647], ["Si", 0.9995, 0.8331, 0.5646], ["Si", 0.9993, 0.3344, 0.5638], ["C", 0.1667, 0.5, 0.55], ["C", 0.3333, 0.8333, 0.55], ["C", 0.1667, 1.0, 0.55], ["C", 0.3333, 0.3333, 0.55], ["C", 0.5, 0.6667, 0.55], ["C", 0.5, 0.1667, 0.55], ["C", 0.6667, 0.5, 0.55], ["C", 0.8333, 0.8333, 0.55], ["C", 0.6667, 1.0, 0.55], ["C", 0.8333, 0.3333, 0.55], ["C", 0.0, 0.6667, 0.55], ["C", 0.0, 0.1667, 0.55], ["Si", 0.1667, 0.5, 0.5071], ["Si", 0.3333, 0.8333, 0.5071], ["Si", 0.1667, 1.0, 0.5071], ["Si", 0.3333, 0.3333, 0.5071], ["Si", 0.5, 0.6667, 0.5071], ["Si", 0.5, 0.1667, 0.5071], ["Si", 0.6667, 0.5, 0.5071], ["Si", 0.8333, 0.8333, 0.5071], ["Si", 0.6667, 1.0, 0.5071], ["Si", 0.8333, 0.3333, 0.5071], ["Si", 0.0, 0.6667, 0.5071], ["Si", 0.0, 0.1667, 0.5071], ["C", 0.1667, 0.6667, 0.4928], ["C", 0.3333, 0.0, 0.4928], ["C", 0.1667, 0.1667, 0.4928], ["C", 0.3333, 0.5, 0.4928], ["C", 0.5, 0.8333, 0.4928], ["C", 0.5, 0.3333, 0.4928], ["C", 0.6667, 0.6667, 0.4928], ["C", 0.8333, 0.0, 0.4928], ["C", 0.6667, 0.1667, 0.4928], ["C", 0.8333, 0.5, 0.4928], ["C", 0.0, 0.8333, 0.4928], ["C", 0.0, 0.3333, 0.4928], ["Si", 0.1667, 0.6667, 0.45], ["Si", 0.3333, 0.0, 0.45], ["Si", 0.1667, 0.1667, 0.45], ["Si", 0.3333, 0.5, 0.45], ["Si", 0.5, 0.8333, 0.45], ["Si", 0.5, 0.3333, 0.45], ["Si", 0.6667, 0.6667, 0.45], ["Si", 0.8333, 0.0, 0.45], ["Si", 0.6667, 0.1667, 0.45], ["Si", 0.8333, 0.5, 0.45], ["Si", 0.0, 0.8333, 0.45], ["Si", 0.0, 0.3333, 0.45], ["C", 1.0, 0.5, 0.4359], ["C", 0.1667, 0.8333, 0.4359], ["C", 0.0, 0.0, 0.4359], ["C", 0.1667, 0.3333, 0.4359], ["C", 0.3333, 0.6667, 0.4359], ["C", 0.3333, 0.1667, 0.4359], ["C", 0.5, 0.5, 0.4359], ["C", 0.6667, 0.8333, 0.4359], ["C", 0.5, 1.0, 0.4359], ["C", 0.6667, 0.3333, 0.4359], ["C", 0.8333, 0.6667, 0.4359], ["C", 0.8333, 0.1667, 0.4359], ["Si", 1.0, 0.5, 0.3929], ["Si", 0.1667, 0.8333, 0.3929], ["Si", 0.0, 0.0, 0.3929], ["Si", 0.1667, 0.3333, 0.3929], ["Si", 0.3333, 0.6667, 0.3929], ["Si", 0.3333, 0.1667, 0.3929], ["Si", 0.5, 0.5, 0.3929], ["Si", 0.6667, 0.8333, 0.3929], ["Si", 0.5, 1.0, 0.3929], ["Si", 0.6667, 0.3333, 0.3929], ["Si", 0.8333, 0.6667, 0.3929], ["Si", 0.8333, 0.1667, 0.3929], ["C", 0.1667, 0.6667, 0.3786], ["C", 0.3333, 0.0, 0.3786], ["C", 0.1667, 0.1667, 0.3786], ["C", 0.3333, 0.5, 0.3786], ["C", 0.5, 0.8333, 0.3786], ["C", 0.5, 0.3333, 0.3786], ["C", 0.6667, 0.6667, 0.3786], ["C", 0.8333, 0.0, 0.3786], ["C", 0.6667, 0.1667, 0.3786], ["C", 0.8333, 0.5, 0.3786], ["C", 0.0, 0.8333, 0.3786], ["C", 0.0, 0.3333, 0.3786], ["H", 0.1667, 0.6667, 0.3544], ["H", 0.3333, 0.0, 0.3544], ["H", 0.1667, 0.1667, 0.3544], ["H", 0.3333, 0.5, 0.3544], ["H", 0.5, 0.8333, 0.3544], ["H", 0.5, 0.3333, 0.3544], ["H", 0.6667, 0.6667, 0.3544], ["H", 0.8333, 0.0, 0.3544], ["H", 0.6667, 0.1667, 0.3544], ["H", 0.8333, 0.5, 0.3544], ["H", 0.0, 0.8333, 0.3544], ["H", 0.0, 0.3333, 0.3544], ["Si", 0.0041, 0.5055, 0.9989], ["Si", 0.1693, 0.8402, 0.0012], ["Si", 0.9979, 0.0018, 0.9992], ["Si", 0.1708, 0.3405, 0.9996], ["Si", 0.3373, 0.672, 1.0], ["Si", 0.3388, 0.1701, 0.9998], ["Si", 0.4995, 0.5042, 0.9994], ["Si", 0.6668, 0.8386, 0.9999], ["Si", 0.4992, 0.0007, 0.0001], ["Si", 0.6667, 0.3379, 0.9988], ["Si", 0.8359, 0.6691, 0.999], ["Si", 0.8361, 0.1676, 0.9978], ["C", 0.1693, 0.6716, 0.0138], ["C", 0.3358, 0.0036, 0.0153], ["C", 0.1683, 0.1692, 0.0126], ["C", 0.3354, 0.5051, 0.0149], ["C", 0.5014, 0.8369, 0.0149], ["C", 0.5016, 0.338, 0.014], ["C", 0.6692, 0.6705, 0.013], ["C", 0.8341, 0.003, 0.0144], ["C", 0.6683, 0.1698, 0.0122], ["C", 0.8353, 0.5027, 0.0135], ["C", 0.9999, 0.8357, 0.0139], ["C", 0.0007, 0.3363, 0.013], ["Si", 0.1672, 0.6673, 0.0569], ["Si", 0.334, 0.0006, 0.0575], ["Si", 0.1669, 0.1671, 0.0563], ["Si", 0.3338, 0.5009, 0.0571], ["Si", 0.5002, 0.8339, 0.0572], ["Si", 0.5002, 0.3342, 0.0568], ["Si", 0.6672, 0.6673, 0.0565], ["Si", 0.8334, 0.0006, 0.0569], ["Si", 0.6672, 0.1673, 0.0562], ["Si", 0.8336, 0.5004, 0.0566], ["Si", 0.9995, 0.8335, 0.0569], ["Si", 0.9998, 0.3337, 0.0564], ["C", 0.1667, 0.5, 0.0712], ["C", 0.3333, 0.8333, 0.0712], ["C", 0.1667, 1.0, 0.0712], ["C", 0.3333, 0.3333, 0.0712], ["C", 0.5, 0.6667, 0.0712], ["C", 0.5, 0.1667, 0.0712], ["C", 0.6667, 0.5, 0.0712], ["C", 0.8333, 0.8333, 0.0712], ["C", 0.6667, 1.0, 0.0712], ["C", 0.8333, 0.3333, 0.0712], ["C", 0.0, 0.6667, 0.0712], ["C", 0.0, 0.1667, 0.0712], ["Si", 0.1667, 0.5, 0.1142], ["Si", 0.3333, 0.8333, 0.1142], ["Si", 0.1667, 1.0, 0.1142], ["Si", 0.3333, 0.3333, 0.1142], ["Si", 0.5, 0.6667, 0.1142], ["Si", 0.5, 0.1667, 0.1142], ["Si", 0.6667, 0.5, 0.1142], ["Si", 0.8333, 0.8333, 0.1142], ["Si", 0.6667, 1.0, 0.1142], ["Si", 0.8333, 0.3333, 0.1142], ["Si", 0.0, 0.6667, 0.1142], ["Si", 0.0, 0.1667, 0.1142], ["C", 0.1667, 0.6667, 0.1285], ["C", 0.3333, 0.0, 0.1285], ["C", 0.1667, 0.1667, 0.1285], ["C", 0.3333, 0.5, 0.1285], ["C", 0.5, 0.8333, 0.1285], ["C", 0.5, 0.3333, 0.1285], ["C", 0.6667, 0.6667, 0.1285], ["C", 0.8333, 0.0, 0.1285], ["C", 0.6667, 0.1667, 0.1285], ["C", 0.8333, 0.5, 0.1285], ["C", 0.0, 0.8333, 0.1285], ["C", 0.0, 0.3333, 0.1285], ["Si", 0.1667, 0.6667, 0.1713], ["Si", 0.3333, 0.0, 0.1713], ["Si", 0.1667, 0.1667, 0.1713], ["Si", 0.3333, 0.5, 0.1713], ["Si", 0.5, 0.8333, 0.1713], ["Si", 0.5, 0.3333, 0.1713], ["Si", 0.6667, 0.6667, 0.1713], ["Si", 0.8333, 0.0, 0.1713], ["Si", 0.6667, 0.1667, 0.1713], ["Si", 0.8333, 0.5, 0.1713], ["Si", 0.0, 0.8333, 0.1713], ["Si", 0.0, 0.3333, 0.1713], ["C", 1.0, 0.5, 0.1854], ["C", 0.1667, 0.8333, 0.1854], ["C", 0.0, 0.0, 0.1854], ["C", 0.1667, 0.3333, 0.1854], ["C", 0.3333, 0.6667, 0.1854], ["C", 0.3333, 0.1667, 0.1854], ["C", 0.5, 0.5, 0.1854], ["C", 0.6667, 0.8333, 0.1854], ["C", 0.5, 1.0, 0.1854], ["C", 0.6667, 0.3333, 0.1854], ["C", 0.8333, 0.6667, 0.1854], ["C", 0.8333, 0.1667, 0.1854], ["Si", 1.0, 0.5, 0.2283], ["Si", 0.1667, 0.8333, 0.2283], ["Si", 0.0, 0.0, 0.2283], ["Si", 0.1667, 0.3333, 0.2283], ["Si", 0.3333, 0.6667, 0.2283], ["Si", 0.3333, 0.1667, 0.2283], ["Si", 0.5, 0.5, 0.2283], ["Si", 0.6667, 0.8333, 0.2283], ["Si", 0.5, 1.0, 0.2283], ["Si", 0.6667, 0.3333, 0.2283], ["Si", 0.8333, 0.6667, 0.2283], ["Si", 0.8333, 0.1667, 0.2283], ["C", 0.1667, 0.6667, 0.2426], ["C", 0.3333, 0.0, 0.2426], ["C", 0.1667, 0.1667, 0.2426], ["C", 0.3333, 0.5, 0.2426], ["C", 0.5, 0.8333, 0.2426], ["C", 0.5, 0.3333, 0.2426], ["C", 0.6667, 0.6667, 0.2426], ["C", 0.8333, 0.0, 0.2426], ["C", 0.6667, 0.1667, 0.2426], ["C", 0.8333, 0.5, 0.2426], ["C", 0.0, 0.8333, 0.2426], ["C", 0.0, 0.3333, 0.2426], ["H", 0.1667, 0.6667, 0.2669], ["H", 0.3333, 0.0, 0.2669], ["H", 0.1667, 0.1667, 0.2669], ["H", 0.3333, 0.5, 0.2669], ["H", 0.5, 0.8333, 0.2669], ["H", 0.5, 0.3333, 0.2669], ["H", 0.6667, 0.6667, 0.2669], ["H", 0.8333, 0.0, 0.2669], ["H", 0.6667, 0.1667, 0.2669], ["H", 0.8333, 0.5, 0.2669], ["H", 0.0, 0.8333, 0.2669], ["H", 0.0, 0.3333, 0.2669], ["O", 0.653, 0.4073, 0.7067], ["Ti", 0.5197, 0.857, 0.9352], ["O", 0.4008, 0.3552, 0.716], ["Ti", 0.7555, 0.5288, 0.7405], ["O", 0.6517, 0.8739, 0.7561], ["Ti", 0.7909, 0.3481, 0.6884], ["O", 0.3832, 0.7563, 0.8584], ["O", 0.1777, 0.2755, 0.7636], ["O", 0.0508, 0.1025, 0.8137], ["O", 0.3827, 0.1114, 0.8056], ["O", 0.1211, 0.1636, 0.7049], ["O", 0.9179, 0.9484, 0.7681], ["Ti", 0.2039, 0.2057, 0.8944], ["O", 0.1633, 0.3183, 0.8618], ["O", 0.3325, 0.1854, 0.6575], ["O", 0.1596, 0.7019, 0.7956], ["Ti", 0.9847, 0.8423, 0.7517], ["Ti", 0.1482, 0.0162, 0.6866], ["O", 0.1116, 0.7491, 0.911], ["O", 0.8168, 0.9986, 0.7037], ["O", 0.3519, 0.6788, 0.9628], ["O", 0.3294, 0.1896, 0.866], ["O", 0.9817, 0.9884, 0.9622], ["O", 0.2253, 0.511, 0.8167], ["O", 0.0689, 0.4804, 0.7568], ["O", 0.1808, 0.8748, 0.6595], ["O", 0.3934, 0.9187, 0.9089], ["O", 0.3796, 0.6224, 0.7497], ["Ti", 0.8742, 0.0628, 0.7939], ["O", 0.6499, 0.5649, 0.9062], ["O", 0.5009, 0.4843, 0.6578], ["O", 0.9182, 0.6596, 0.7651], ["O", 0.0993, 0.6067, 0.8649], ["O", 0.7685, 0.7116, 0.7286], ["Ti", 0.0345, 0.6455, 0.8295], ["O", 0.5638, 0.6854, 0.7067], ["O", 0.6389, 0.553, 0.7724], ["O", 0.1903, 0.3658, 0.9631], ["O", 0.66, 0.8535, 0.963], ["O", 0.7437, 0.3836, 0.768], ["Mg", 0.2115, 0.132, 0.7848], ["Ti", 0.43, 0.262, 0.8324], ["O", 0.8205, 0.6935, 0.6602], ["O", 0.638, 0.7441, 0.8577], ["O", 0.0138, 0.1474, 0.9088], ["O", 0.9576, 0.4756, 0.6593], ["Ti", 0.2815, 0.9097, 0.8024], ["O", 0.7195, 0.9708, 0.8183], ["Ti", 0.4882, 0.3416, 0.682], ["Ti", 0.1451, 0.3034, 0.8219], ["Ti", 0.5858, 0.688, 0.7541], ["O", 0.4812, 0.9844, 0.9626], ["O", 0.6638, 0.3535, 0.9619], ["Ti", 0.3113, 0.6501, 0.788], ["O", 0.6783, 0.9489, 0.9105], ["O", 0.8527, 0.478, 0.9116], ["O", 0.3579, 0.1591, 0.9632], ["Mg", 0.24, 0.5318, 0.867], ["O", 0.1918, 0.5234, 0.9113], ["O", 0.5022, 0.6799, 0.8004], ["O", 0.3134, 0.0392, 0.7061], ["O", 0.0176, 0.523, 0.9621], ["Ti", 0.693, 0.0279, 0.7275], ["O", 0.1698, 0.9371, 0.7705], ["O", 0.8537, 0.8554, 0.9118], ["O", 0.8453, 0.154, 0.961], ["O", 0.327, 0.3229, 0.8116], ["O", 0.0079, 0.8757, 0.7085], ["Ti", 0.5544, 0.8093, 0.8316], ["O", 0.1722, 0.8616, 0.9639], ["Ti", 0.3924, 0.6782, 0.7024], ["O", 0.8262, 0.171, 0.6559], ["O", 0.9608, 0.318, 0.7048], ["Ti", 0.9002, 0.3526, 0.7774], ["Ti", 0.7751, 0.7981, 0.6882], ["O", 0.4206, 0.8604, 0.7979], ["Ti", 0.6684, 0.742, 0.8982], ["O", 0.1237, 0.3065, 0.6561], ["Mg", 0.0083, 0.8479, 0.9348], ["Ti", 0.3358, 0.5022, 0.939], ["Ti", 0.3148, 0.0016, 0.9391], ["Ti", 0.0798, 0.5301, 0.7167], ["O", 0.6209, 0.4055, 0.8304], ["O", 0.6824, 0.1766, 0.7087], ["O", 0.9041, 0.4687, 0.8121], ["Ti", 0.3521, 0.9116, 0.6886], ["O", 0.8846, 0.6811, 0.8267], ["O", 0.2025, 0.8645, 0.8424], ["O", 0.4904, 0.89, 0.7112], ["O", 0.9975, 0.0085, 0.6575], ["O", 0.23, 0.4867, 0.7043], ["O", 0.4781, 0.0016, 0.657], ["Ti", 0.0468, 0.5594, 0.9215], ["Ti", 0.8677, 0.0324, 0.9326], ["O", 0.6477, 0.3219, 0.6566], ["O", 0.6783, 0.8339, 0.6575], ["Ti", 0.2563, 0.8058, 0.8779], ["O", 0.4798, 0.6853, 0.9149], ["O", 0.1999, 0.0348, 0.9142], ["Ti", 0.2296, 0.3345, 0.727], ["O", 0.956, 0.2652, 0.8068], ["O", 0.2194, 0.7199, 0.7085], ["O", 0.8433, 0.6659, 0.9609], ["O", 0.9026, 0.5199, 0.7136], ["Ti", 0.7549, 0.5232, 0.8044], ["O", 0.3313, 0.368, 0.9115], ["Ti", 0.7301, 0.505, 0.9348], ["O", 0.8123, 0.1554, 0.7609], ["O", 0.4921, 0.5083, 0.9624], ["O", 0.3587, 0.6916, 0.6606], ["Ti", 0.9725, 0.1839, 0.6815]]}, "structure_after_r2scan": {"lattice_angstrom": [[9.228, 5.328, 0.0], [-9.228, 5.328, 0.0], [0.0, 0.0, 44.11]], "sites_fractional": [["Si", 0.9911, 0.4931, 0.6235], ["Si", 0.1665, 0.8355, 0.6222], ["Si", 0.9983, 0.9987, 0.6202], ["Si", 0.1585, 0.3277, 0.6205], ["Si", 0.3356, 0.6682, 0.6237], ["Si", 0.3315, 0.1667, 0.6204], ["Si", 0.4984, 0.4961, 0.621], ["Si", 0.6656, 0.8313, 0.6213], ["Si", 0.4965, 0.9987, 0.6207], ["Si", 0.6629, 0.3292, 0.6195], ["Si", 0.8289, 0.6675, 0.6229], ["Si", 0.8298, 0.1654, 0.6195], ["C", 0.1643, 0.6644, 0.6103], ["C", 0.3309, 0.9997, 0.6066], ["C", 0.1649, 0.1648, 0.6063], ["C", 0.3304, 0.4983, 0.609], ["C", 0.4992, 0.8325, 0.6075], ["C", 0.4977, 0.3313, 0.6061], ["C", 0.6634, 0.6642, 0.6071], ["C", 0.8316, 0.9985, 0.6068], ["C", 0.6634, 0.1638, 0.6062], ["C", 0.8299, 0.5007, 0.608], ["C", 0.998, 0.831, 0.6078], ["C", 0.9962, 0.333, 0.6061], ["Si", 0.1662, 0.666, 0.5655], ["Si", 0.3327, 0.9999, 0.5641], ["Si", 0.1663, 0.1661, 0.5639], ["Si", 0.3328, 0.5001, 0.5649], ["Si", 0.4998, 0.8329, 0.5645], ["Si", 0.4996, 0.3329, 0.5637], ["Si", 0.6662, 0.666, 0.5644], ["Si", 0.833, 0.9997, 0.564], ["Si", 0.666, 0.1659, 0.5637], ["Si", 0.8329, 0.5007, 0.5647], ["Si", 0.9996, 0.8325, 0.5646], ["Si", 0.9993, 0.3336, 0.564], ["C", 0.1667, 0.5, 0.55], ["C", 0.3333, 0.8333, 0.55], ["C", 0.1667, 1.0, 0.55], ["C", 0.3333, 0.3333, 0.55], ["C", 0.5, 0.6667, 0.55], ["C", 0.5, 0.1667, 0.55], ["C", 0.6667, 0.5, 0.55], ["C", 0.8333, 0.8333, 0.55], ["C", 0.6667, 1.0, 0.55], ["C", 0.8333, 0.3333, 0.55], ["C", 0.0, 0.6667, 0.55], ["C", 0.0, 0.1667, 0.55], ["Si", 0.1667, 0.5, 0.5071], ["Si", 0.3333, 0.8333, 0.5071], ["Si", 0.1667, 1.0, 0.5071], ["Si", 0.3333, 0.3333, 0.5071], ["Si", 0.5, 0.6667, 0.5071], ["Si", 0.5, 0.1667, 0.5071], ["Si", 0.6667, 0.5, 0.5071], ["Si", 0.8333, 0.8333, 0.5071], ["Si", 0.6667, 1.0, 0.5071], ["Si", 0.8333, 0.3333, 0.5071], ["Si", 0.0, 0.6667, 0.5071], ["Si", 0.0, 0.1667, 0.5071], ["C", 0.1667, 0.6667, 0.4928], ["C", 0.3333, 0.0, 0.4928], ["C", 0.1667, 0.1667, 0.4928], ["C", 0.3333, 0.5, 0.4928], ["C", 0.5, 0.8333, 0.4928], ["C", 0.5, 0.3333, 0.4928], ["C", 0.6667, 0.6667, 0.4928], ["C", 0.8333, 0.0, 0.4928], ["C", 0.6667, 0.1667, 0.4928], ["C", 0.8333, 0.5, 0.4928], ["C", 0.0, 0.8333, 0.4928], ["C", 0.0, 0.3333, 0.4928], ["Si", 0.1667, 0.6667, 0.45], ["Si", 0.3333, 0.0, 0.45], ["Si", 0.1667, 0.1667, 0.45], ["Si", 0.3333, 0.5, 0.45], ["Si", 0.5, 0.8333, 0.45], ["Si", 0.5, 0.3333, 0.45], ["Si", 0.6667, 0.6667, 0.45], ["Si", 0.8333, 0.0, 0.45], ["Si", 0.6667, 0.1667, 0.45], ["Si", 0.8333, 0.5, 0.45], ["Si", 0.0, 0.8333, 0.45], ["Si", 0.0, 0.3333, 0.45], ["C", 1.0, 0.5, 0.4359], ["C", 0.1667, 0.8333, 0.4359], ["C", 0.0, 0.0, 0.4359], ["C", 0.1667, 0.3333, 0.4359], ["C", 0.3333, 0.6667, 0.4359], ["C", 0.3333, 0.1667, 0.4359], ["C", 0.5, 0.5, 0.4359], ["C", 0.6667, 0.8333, 0.4359], ["C", 0.5, 1.0, 0.4359], ["C", 0.6667, 0.3333, 0.4359], ["C", 0.8333, 0.6667, 0.4359], ["C", 0.8333, 0.1667, 0.4359], ["Si", 1.0, 0.5, 0.3929], ["Si", 0.1667, 0.8333, 0.3929], ["Si", 0.0, 0.0, 0.3929], ["Si", 0.1667, 0.3333, 0.3929], ["Si", 0.3333, 0.6667, 0.3929], ["Si", 0.3333, 0.1667, 0.3929], ["Si", 0.5, 0.5, 0.3929], ["Si", 0.6667, 0.8333, 0.3929], ["Si", 0.5, 1.0, 0.3929], ["Si", 0.6667, 0.3333, 0.3929], ["Si", 0.8333, 0.6667, 0.3929], ["Si", 0.8333, 0.1667, 0.3929], ["C", 0.1667, 0.6667, 0.3786], ["C", 0.3333, 0.0, 0.3786], ["C", 0.1667, 0.1667, 0.3786], ["C", 0.3333, 0.5, 0.3786], ["C", 0.5, 0.8333, 0.3786], ["C", 0.5, 0.3333, 0.3786], ["C", 0.6667, 0.6667, 0.3786], ["C", 0.8333, 0.0, 0.3786], ["C", 0.6667, 0.1667, 0.3786], ["C", 0.8333, 0.5, 0.3786], ["C", 0.0, 0.8333, 0.3786], ["C", 0.0, 0.3333, 0.3786], ["H", 0.1667, 0.6667, 0.3544], ["H", 0.3333, 0.0, 0.3544], ["H", 0.1667, 0.1667, 0.3544], ["H", 0.3333, 0.5, 0.3544], ["H", 0.5, 0.8333, 0.3544], ["H", 0.5, 0.3333, 0.3544], ["H", 0.6667, 0.6667, 0.3544], ["H", 0.8333, 0.0, 0.3544], ["H", 0.6667, 0.1667, 0.3544], ["H", 0.8333, 0.5, 0.3544], ["H", 0.0, 0.8333, 0.3544], ["H", 0.0, 0.3333, 0.3544], ["Si", 0.0047, 0.5029, 0.9996], ["Si", 0.1698, 0.837, 0.0014], ["Si", 0.9979, 0.9984, 0.9996], ["Si", 0.1711, 0.3383, 0.0002], ["Si", 0.338, 0.6691, 0.0001], ["Si", 0.3385, 0.1669, 0.0], ["Si", 0.4998, 0.5012, 0.0001], ["Si", 0.6681, 0.8371, 0.0003], ["Si", 0.4999, 0.9982, 0.0004], ["Si", 0.6672, 0.3341, 0.9998], ["Si", 0.8362, 0.6653, 0.9991], ["Si", 0.838, 0.1657, 0.9986], ["C", 0.1702, 0.6694, 0.0138], ["C", 0.336, 0.001, 0.0153], ["C", 0.1685, 0.167, 0.0126], ["C", 0.3359, 0.5026, 0.0153], ["C", 0.5018, 0.8345, 0.015], ["C", 0.5018, 0.335, 0.0142], ["C", 0.6699, 0.6684, 0.0129], ["C", 0.8352, 0.0009, 0.0148], ["C", 0.6691, 0.1669, 0.0125], ["C", 0.8357, 0.4999, 0.0138], ["C", 0.0004, 0.8327, 0.0139], ["C", 0.0018, 0.3347, 0.0135], ["Si", 0.1674, 0.667, 0.0569], ["Si", 0.3339, 0.0001, 0.0575], ["Si", 0.1669, 0.1667, 0.0564], ["Si", 0.3338, 0.5006, 0.0573], ["Si", 0.5001, 0.8334, 0.0573], ["Si", 0.5, 0.3335, 0.0569], ["Si", 0.6674, 0.667, 0.0565], ["Si", 0.8336, 0.0002, 0.0571], ["Si", 0.6672, 0.1666, 0.0564], ["Si", 0.8337, 0.5, 0.0567], ["Si", 0.9995, 0.8329, 0.0569], ["Si", 0.9999, 0.3334, 0.0566], ["C", 0.1667, 0.5, 0.0712], ["C", 0.3333, 0.8333, 0.0712], ["C", 0.1667, 1.0, 0.0712], ["C", 0.3333, 0.3333, 0.0712], ["C", 0.5, 0.6667, 0.0712], ["C", 0.5, 0.1667, 0.0712], ["C", 0.6667, 0.5, 0.0712], ["C", 0.8333, 0.8333, 0.0712], ["C", 0.6667, 1.0, 0.0712], ["C", 0.8333, 0.3333, 0.0712], ["C", 0.0, 0.6667, 0.0712], ["C", 0.0, 0.1667, 0.0712], ["Si", 0.1667, 0.5, 0.1142], ["Si", 0.3333, 0.8333, 0.1142], ["Si", 0.1667, 1.0, 0.1142], ["Si", 0.3333, 0.3333, 0.1142], ["Si", 0.5, 0.6667, 0.1142], ["Si", 0.5, 0.1667, 0.1142], ["Si", 0.6667, 0.5, 0.1142], ["Si", 0.8333, 0.8333, 0.1142], ["Si", 0.6667, 1.0, 0.1142], ["Si", 0.8333, 0.3333, 0.1142], ["Si", 0.0, 0.6667, 0.1142], ["Si", 0.0, 0.1667, 0.1142], ["C", 0.1667, 0.6667, 0.1285], ["C", 0.3333, 0.0, 0.1285], ["C", 0.1667, 0.1667, 0.1285], ["C", 0.3333, 0.5, 0.1285], ["C", 0.5, 0.8333, 0.1285], ["C", 0.5, 0.3333, 0.1285], ["C", 0.6667, 0.6667, 0.1285], ["C", 0.8333, 0.0, 0.1285], ["C", 0.6667, 0.1667, 0.1285], ["C", 0.8333, 0.5, 0.1285], ["C", 0.0, 0.8333, 0.1285], ["C", 0.0, 0.3333, 0.1285], ["Si", 0.1667, 0.6667, 0.1713], ["Si", 0.3333, 0.0, 0.1713], ["Si", 0.1667, 0.1667, 0.1713], ["Si", 0.3333, 0.5, 0.1713], ["Si", 0.5, 0.8333, 0.1713], ["Si", 0.5, 0.3333, 0.1713], ["Si", 0.6667, 0.6667, 0.1713], ["Si", 0.8333, 0.0, 0.1713], ["Si", 0.6667, 0.1667, 0.1713], ["Si", 0.8333, 0.5, 0.1713], ["Si", 0.0, 0.8333, 0.1713], ["Si", 0.0, 0.3333, 0.1713], ["C", 1.0, 0.5, 0.1854], ["C", 0.1667, 0.8333, 0.1854], ["C", 0.0, 0.0, 0.1854], ["C", 0.1667, 0.3333, 0.1854], ["C", 0.3333, 0.6667, 0.1854], ["C", 0.3333, 0.1667, 0.1854], ["C", 0.5, 0.5, 0.1854], ["C", 0.6667, 0.8333, 0.1854], ["C", 0.5, 1.0, 0.1854], ["C", 0.6667, 0.3333, 0.1854], ["C", 0.8333, 0.6667, 0.1854], ["C", 0.8333, 0.1667, 0.1854], ["Si", 1.0, 0.5, 0.2283], ["Si", 0.1667, 0.8333, 0.2283], ["Si", 0.0, 0.0, 0.2283], ["Si", 0.1667, 0.3333, 0.2283], ["Si", 0.3333, 0.6667, 0.2283], ["Si", 0.3333, 0.1667, 0.2283], ["Si", 0.5, 0.5, 0.2283], ["Si", 0.6667, 0.8333, 0.2283], ["Si", 0.5, 1.0, 0.2283], ["Si", 0.6667, 0.3333, 0.2283], ["Si", 0.8333, 0.6667, 0.2283], ["Si", 0.8333, 0.1667, 0.2283], ["C", 0.1667, 0.6667, 0.2426], ["C", 0.3333, 0.0, 0.2426], ["C", 0.1667, 0.1667, 0.2426], ["C", 0.3333, 0.5, 0.2426], ["C", 0.5, 0.8333, 0.2426], ["C", 0.5, 0.3333, 0.2426], ["C", 0.6667, 0.6667, 0.2426], ["C", 0.8333, 0.0, 0.2426], ["C", 0.6667, 0.1667, 0.2426], ["C", 0.8333, 0.5, 0.2426], ["C", 0.0, 0.8333, 0.2426], ["C", 0.0, 0.3333, 0.2426], ["H", 0.1667, 0.6667, 0.2669], ["H", 0.3333, 0.0, 0.2669], ["H", 0.1667, 0.1667, 0.2669], ["H", 0.3333, 0.5, 0.2669], ["H", 0.5, 0.8333, 0.2669], ["H", 0.5, 0.3333, 0.2669], ["H", 0.6667, 0.6667, 0.2669], ["H", 0.8333, 0.0, 0.2669], ["H", 0.6667, 0.1667, 0.2669], ["H", 0.8333, 0.5, 0.2669], ["H", 0.0, 0.8333, 0.2669], ["H", 0.0, 0.3333, 0.2669], ["O", 0.6611, 0.3977, 0.7063], ["Ti", 0.5259, 0.857, 0.935], ["O", 0.4073, 0.3355, 0.7165], ["Ti", 0.7611, 0.5147, 0.7404], ["O", 0.658, 0.8605, 0.7568], ["Ti", 0.7961, 0.3351, 0.6875], ["O", 0.3894, 0.7403, 0.8595], ["O", 0.189, 0.2584, 0.764], ["O", 0.0588, 0.0855, 0.8136], ["O", 0.3897, 0.0939, 0.8078], ["O", 0.1241, 0.1483, 0.7052], ["O", 0.9185, 0.9218, 0.7696], ["Ti", 0.2023, 0.1924, 0.8952], ["O", 0.1627, 0.3008, 0.8619], ["O", 0.3356, 0.1772, 0.6582], ["O", 0.1696, 0.687, 0.7949], ["Ti", 0.9942, 0.8261, 0.7519], ["Ti", 0.1511, 0.0005, 0.6864], ["O", 0.1077, 0.7318, 0.9105], ["O", 0.8212, 0.9841, 0.7042], ["O", 0.353, 0.6727, 0.9629], ["O", 0.3427, 0.1812, 0.8684], ["O", 0.9791, 0.9797, 0.9627], ["O", 0.2316, 0.4945, 0.817], ["O", 0.0749, 0.4598, 0.7575], ["O", 0.1813, 0.8616, 0.6596], ["O", 0.3893, 0.9035, 0.9094], ["O", 0.3905, 0.6139, 0.7505], ["Ti", 0.879, 0.043, 0.7938], ["O", 0.6503, 0.538, 0.9069], ["O", 0.5023, 0.4792, 0.6584], ["O", 0.9275, 0.6434, 0.765], ["O", 0.1022, 0.5897, 0.8642], ["O", 0.7724, 0.6937, 0.7288], ["Ti", 0.0411, 0.6276, 0.8285], ["O", 0.5701, 0.6731, 0.707], ["O", 0.6473, 0.5387, 0.7733], ["O", 0.1896, 0.3644, 0.9636], ["O", 0.6645, 0.8549, 0.9634], ["O", 0.7467, 0.3666, 0.7688], ["Mg", 0.227, 0.1198, 0.7858], ["Ti", 0.4382, 0.2468, 0.8344], ["O", 0.8211, 0.6841, 0.6604], ["O", 0.6406, 0.7241, 0.8584], ["O", 0.0155, 0.1369, 0.91], ["O", 0.9591, 0.4671, 0.6597], ["Ti", 0.2899, 0.8938, 0.803], ["O", 0.7297, 0.9548, 0.8196], ["Ti", 0.495, 0.3345, 0.6811], ["Ti", 0.1489, 0.2844, 0.8218], ["Ti", 0.5946, 0.6755, 0.7548], ["O", 0.482, 0.9806, 0.9628], ["O", 0.6655, 0.3442, 0.9626], ["Ti", 0.3225, 0.6363, 0.7889], ["O", 0.6818, 0.9655, 0.9125], ["O", 0.8589, 0.4559, 0.9115], ["O", 0.3555, 0.1529, 0.9633], ["Mg", 0.2426, 0.5157, 0.866], ["O", 0.2034, 0.5221, 0.9105], ["O", 0.5109, 0.663, 0.8014], ["O", 0.3125, 0.0173, 0.7065], ["O", 0.0177, 0.5181, 0.9626], ["Ti", 0.6959, 0.0127, 0.7273], ["O", 0.1769, 0.9229, 0.7716], ["O", 0.843, 0.8413, 0.9137], ["O", 0.8516, 0.1537, 0.9619], ["O", 0.334, 0.3059, 0.8134], ["O", 0.0134, 0.8618, 0.7091], ["Ti", 0.5618, 0.7935, 0.8325], ["O", 0.1735, 0.856, 0.9639], ["Ti", 0.3976, 0.665, 0.7021], ["O", 0.8278, 0.1666, 0.6568], ["O", 0.9722, 0.3038, 0.7054], ["Ti", 0.903, 0.3329, 0.7769], ["Ti", 0.7727, 0.785, 0.688], ["O", 0.4304, 0.8441, 0.8002], ["Ti", 0.6675, 0.7116, 0.8991], ["O", 0.1272, 0.2993, 0.6566], ["Mg", 0.0079, 0.8417, 0.935], ["Ti", 0.3381, 0.4955, 0.9398], ["Ti", 0.3168, 0.9966, 0.9396], ["Ti", 0.0867, 0.5121, 0.7175], ["O", 0.6307, 0.3887, 0.8316], ["O", 0.6926, 0.1665, 0.7094], ["O", 0.9115, 0.4493, 0.8119], ["Ti", 0.3541, 0.8941, 0.6878], ["O", 0.8913, 0.6621, 0.8268], ["O", 0.2096, 0.8486, 0.8425], ["O", 0.4952, 0.8767, 0.7116], ["O", 0.9998, 0.0005, 0.6578], ["O", 0.2423, 0.474, 0.7054], ["O", 0.4818, 0.9951, 0.6575], ["Ti", 0.052, 0.5466, 0.922], ["Ti", 0.8639, 0.0272, 0.9339], ["O", 0.6492, 0.3131, 0.6567], ["O", 0.6762, 0.8249, 0.6581], ["Ti", 0.2582, 0.7872, 0.8785], ["O", 0.4938, 0.6804, 0.9162], ["O", 0.1949, 0.0206, 0.9146], ["Ti", 0.2362, 0.316, 0.727], ["O", 0.9609, 0.2461, 0.8066], ["O", 0.2248, 0.7033, 0.71], ["O", 0.8449, 0.6564, 0.9609], ["O", 0.9073, 0.4976, 0.7153], ["Ti", 0.7603, 0.5023, 0.8045], ["O", 0.3265, 0.3538, 0.9128], ["Ti", 0.7431, 0.4902, 0.9353], ["O", 0.8171, 0.1369, 0.7612], ["O", 0.4899, 0.5024, 0.9631], ["O", 0.3576, 0.6871, 0.6611], ["Ti", 0.9775, 0.1711, 0.6808]]}, "definitions": "The barrier for holes is the channel's valence edge less the insulator's, and that for electrons is the insulator's conduction edge less the channel's. By our own rule, the glass's valence edge passes over one filled level for every 20 anions, which in oxides usually puts it 0.2 to 0.7 eV under the highest, and with nitrogen can put it further. Its conduction edge passes over up to as many empty levels that are spread over fewer than ten atoms.", "run_times": ["r²SCAN and HSE06 on the channel's crystal (8 atoms): 8 s on 16 vCPUs (Intel Xeon).", "melt, quench and vibrations of the glass with PET-MAD, 6 runs (107 atoms): 1,479 to 1,655 s each on 4 vCPUs (Intel Xeon).", "r²SCAN relaxation of the glass in the DFT code, 6 runs (107 atoms): 259 to 1,138 s each on 16 vCPUs (Intel Xeon).", "levels of the glass in the DFT code, once with HSE06 and twice with dielectric-dependent PBE0, 6 runs (107 atoms): 349 to 669 s each on 16 vCPUs (AMD EPYC, Intel Xeon).", "melt and quench of the insulator on the channel with PET-MAD, 10 runs (279 atoms): 1,366 to 5,157 s each on 16 vCPUs (AMD EPYC).", "r²SCAN relaxation of the stack in the DFT code, 10 runs (375 atoms): 208 to 536 s each on 16 vCPUs (Intel Xeon)."]}